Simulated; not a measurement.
{"formula": "Zn3P2", "space_group": "P4_2/nmc", "property": "relaxed structure and ground state", "method": {"name": "optB88-vdW", "program": "VASP 6.6.1", "in_general": "The crystal is relaxed with density functional theory in VASP, a plane-wave PAW code, using optB88-vdW, a nonlocal van der Waals functional, with spin. DFT starts from a learned potential's guess (PET-MAD or PET-OMat) where that lies near the starting structure, and from the starting structure too where the guess goes far. A few collinear magnetic orders are tried wherever a moment survives, and the relaxation keeps the starting symmetry unless such an order lowers it. All this is at 0 K, for perfectly ordered crystals, without zero-point energy, spin–orbit coupling or a Hubbard U. VASP gives the energies, forces and stresses, and our own optimiser moves the atoms and the cell, with the stress corrected for the finite cutoff."}, "structure": {"origin_choice": 2, "cell": {"a": 8.129, "c": 11.46}, "sites": [["Zn", "8g", 0.25, 0.0374, 0.1375], ["Zn", "8g", 0.25, 0.5036, 0.4024], ["Zn", "8g", 0.25, 0.5365, 0.8534], ["P", "4c", 0.75, 0.25, 0.0062], ["P", "4d", 0.25, 0.25, 0.4973], ["P", "8f", 0.005, 0.995, 0.25]], "relaxed_in": "optB88-vdW", "starting_structure": "a measured one from the Crystallography Open Database", "before_relaxation": {"space_group": "P4_2/nmc", "origin_choice": 2, "cell": {"a": 8.078, "c": 11.397}, "sites": [["Zn", "8g", 0.25, 0.0325, 0.1334], ["Zn", "8g", 0.25, 0.5033, 0.3962], ["Zn", "8g", 0.25, 0.5324, 0.8568], ["P", "4c", 0.75, 0.25, 0.0029], ["P", "4d", 0.25, 0.25, 0.4943], ["P", "8f", 0.0043, 0.9957, 0.25]]}}, "values": {"volume_Å3_per_atom": 18.93, "density_g_per_cm3": 4.53, "formation_energy_eV_per_atom": -0.211, "band_gap_eV": 0.3, "least_direct_gap_eV": 0.3, "magnetic_order": "none"}, "measured": ["Measured at an unlisted temperature: a = 8.078 Å and c = 11.397 Å (Zhurnal Strukturnoi Khimii 45, 889, 2004; COD 1539991). The relaxed volume is 1.8% larger. In the measured cell, the relaxed fractional coordinates put every atom within 0.08 Å of its measured place."], "notes_on_the_results": {"notes": ["Relaxed Zn₃P₂: space group P4_2/nmc, 40 atoms in the primitive cell, 18.93 Å³ per atom, 4.53 g/cm³", "Neighbours: Zn1 has 4 P (1 at 2.36, 2 at 2.40 and 1 at 2.86 Å) and 3 Zn (1 at 3.05 and 2 at 3.11 Å) [ZnP₄ tetrahedron, uneven bonds, angles 101 to 118°]. Zn2 has 4 P (2 at 2.33 and 2 at 2.65 Å, the nearest two 121° apart) and 5 Zn (1 at 3.05, 2 at 3.11 and 2 at 3.16 Å) [ZnP₄ tetrahedron, uneven bonds, angles 98 to 121°]. Zn3 has 4 P (1 at 2.37, 2 at 2.41 and 1 at 2.85 Å) [ZnP₄ tetrahedron, uneven bonds, angles 100 to 119°]. P1 has 6 Zn (2 at 2.33, 2 at 2.37 and 2 at 2.86 Å). P2 has 6 Zn (2 at 2.33, 2 at 2.36 and 2 at 2.85 Å). P3 has 6 Zn (2 at 2.40, 2 at 2.41 and 2 at 2.65 Å).", "Formation energy: −0.211 eV per atom, from hcp Zn (space group P6_3/mmc) and black P (space group Cmce; measured enthalpies usually start from red P or else from white P, which lies higher).", "Magnetism: no moments survive from a start with parallel spins.", "Band gap (optB88-vdW): 0.30 eV, direct, at Γ."]}, "run_times": {"this_calculation": ["The learned potential PET-MAD, first guess at the structure, which DFT may not use (40 atoms): 10 s on 4 vCPUs (AMD EPYC).", "VASP, optB88-vdW single point, 3 runs (40 atoms): from 3.2 min (8 k-points, spin-polarised, light settings) to 4.0 min (32 k-points) on 32 vCPUs, summing to 11 min.", "The learned potential PET-OMat, finite-difference Hessian to precondition DFT's relaxation (40 atoms): 13 s on 4 vCPUs (Intel Xeon).", "VASP, optB88-vdW relaxation (40 atoms, 18 k-points, 6 steps): 11 min on 32 vCPUs (Intel Xeon).", "VASP, optB88-vdW single point with band energies (40 atoms, 36 k-points, bands at 45 k-points): 12 min on 32 vCPUs (AMD EPYC).", "Together these used 18 vCPU-hours."]}}